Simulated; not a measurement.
{"formula": "RbAg2F3", "space_group": "Pmmn", "property": "orbital make-up of the electronic states", "method": {"name": "r²SCAN, with Löwdin's projections of the states", "program": "our DFT code", "known_error": "In our tests on 61 crystals, our DFT code and VASP agreed within 0.05 eV on a centre and 1 point on a share nine times in ten, but another choice of orbitals often changes a share by 10 to 60% of itself, and typically moves a centre by 0.1 eV, or by 0.3 for an early metal's d and 0.7 for a metal's p."}, "notes": ["Our DFT code projects the states on free atoms' orbitals, made orthogonal by Löwdin's method, and our own script averages over energy, so counts and shares are approximate.", "A shell's centre is the mean energy of the middle 80% of its filled states, over all its element's atoms, and its marks are the means around their 10% and 90% points. Its count includes its share of the bonds, so a formally empty shell has one too.", "What a shell has below the lowest energy that is counted, as in the 2s bands of N, O and F, is left out, so its count can be short.", "Energies are from the valence-band top, and states are counted down to −12 eV, or −17 for Rb 4p. A shell may have gaps between its marks, so its centre is a mean and needn't be a level. Weight in a distant band can pull a mark far out, and the centre too.", "The shares of the highest filled and the lowest empty state are means over any states that are degenerate with them. Those within 0.3 eV can differ, since a flatter band nearby can outweigh that state.", "These states are calculated without spin–orbit coupling, which would split Rb 4p.", "The remaining notes are on the crystal's structure and ground state.", "r²SCAN puts Cu's and Ag's filled d levels too high, so such a compound's gap is typically 1 to 2 eV too narrow, and can close."], "caution": "Some of these results are doubtful; see the notes after them.", "values": {"filled_shells": {"Rb 4p": {"electrons_per_atom": 6.0, "centre_eV": -9.63, "lower_mark_eV": -10.0, "upper_mark_eV": -9.2}, "Ag 4d": {"electrons_per_atom": 9.9, "centre_eV": -1.85, "lower_mark_eV": -3.9, "upper_mark_eV": -0.9}, "F 2p": {"electrons_per_atom": 5.7, "centre_eV": -3.85, "lower_mark_eV": -4.9, "upper_mark_eV": -1.5}}, "shares_within_0.3_eV_of_the_valence_band_top_percent": {"Ag 4d": 65, "F 2p": 33, "the rest": 1}, "shares_within_0.3_eV_of_the_conduction_band_bottom_percent": {"F 2p": 6, "Ag 4d": 4, "the rest": 90}, "shares_of_the_highest_filled_state_percent": {"Ag 4d": 64, "F 2p": 35, "the rest": 1}, "shares_of_the_lowest_empty_state_percent": {"F 2p": 4, "Ag 4d": 4, "the rest": 92}}, "structure": {"origin_choice": 2, "cell": {"a": 3.467, "b": 12.597, "c": 4.73}, "sites": [["Rb", "2a", 0.25, 0.25, 0.2155], ["Ag", "4e", 0.25, 0.5656, 0.2802], ["F", "2b", 0.25, 0.75, 0.2867], ["F", "4e", 0.25, 0.5718, 0.782]], "relaxed_in": "r²SCAN", "starting_structure": "a calculated one from the Alexandria database"}, "ground_state": {"method": "r²SCAN", "program": "our DFT code", "energy_above_hull_meV_per_atom": 33, "magnetic_order": "none"}, "notes_on_the_results": {"notes": ["The highest energy at which Rb 4p holds most of the states is −9.06 eV, and the next band begins 3.60 eV above that.", "The rest of the states lies in shells that aren't named, such as most elements' outer s, or in no orbital, as between the atoms. At the conduction-band bottom it is so large that the named shells are a poor description. Most metals' empty p shells aren't projected on, so their neighbours' counts and shares take in part of that weight."]}, "run_times": {"this_property": ["Our DFT code, r²SCAN single point with density of states (12 atoms, 162 k-points, 960-point k-mesh for the density of states): 40 s on 16 vCPUs (Intel Xeon)."]}}